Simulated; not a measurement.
{"formula": "Sr5OS4", "space_group": "I4", "property": "Seebeck coefficient against doping and temperature", "of": {"carriers": "holes"}, "method": {"name": "Boltzmann equation at a constant relaxation time, on r²SCAN's bands with spin–orbit coupling and without rVV10", "program": "The DFT code and BoltzTraP2 26.3.1", "known_error": "In our only tests with gaps over 1 eV in r²SCAN, on three oxides and TiCoSb, whose gaps reach 2.2 eV, it fell short of all 14 measured coefficients, typically by a third."}, "notes": ["BoltzTraP2 interpolated the bands from 255 k-points that symmetry leaves distinct, and misses further points near the edges by about 1 meV.", "Each mass is that of one parabolic band with as many holes and the same conductivity or Seebeck coefficient.", "The values without an axis are for grains of all orientations side by side.", "While one sign of carrier conducts, the coefficient depends on how the relaxation time changes with energy, and not on its length. The second set of values has scattering in proportion to the density of states, which in doped crystals missed measurements by more, nearly always falling short, and sometimes had the wrong sign.", "Doping only moves the Fermi level in the static crystal's bands, which is crude at 10²¹ per cm³. Phonon drag and polarons are left out, and whether the crystal can be so doped or so heated isn't calculated.", "The remaining notes are on the crystal's structure and ground state.", "The gap in r²SCAN+rVV10 is typically 20 to 30% too narrow, by our tests."], "values": {"net_doping_per_cm3": [1e+18, 1e+19, 1e+20, 1e+21], "seebeck_coefficient_microvolt_per_K": {"300 K": [554, 360, 186, 79], "600 K": [684, 487, 296, 140], "900 K": [754, 556, 360, 181]}, "seebeck_coefficient_with_scattering_by_density_of_states_microvolt_per_K": {"300 K": [454, 262, 108, 26], "600 K": [580, 383, 198, 62], "900 K": [654, 456, 262, 98]}, "seebeck_coefficient_by_axis_microvolt_per_K": {"a": {"300 K": [549, 354, 182, 69], "600 K": [672, 474, 283, 127], "900 K": [739, 541, 345, 167]}, "c": {"300 K": [583, 388, 211, 109], "600 K": [732, 534, 342, 173], "900 K": [797, 598, 402, 213]}}, "conductivity_over_relaxation_time_1e18_per_ohm_m_s": {"300 K": [0.025, 0.25, 2.4, 20], "600 K": [0.022, 0.22, 2.1, 19], "900 K": [0.019, 0.19, 1.9, 17]}, "conductivity_over_relaxation_time_by_axis_1e18_per_ohm_m_s": {"a": {"300 K": [0.032, 0.32, 3.0, 23], "600 K": [0.026, 0.26, 2.5, 21], "900 K": [0.021, 0.21, 2.1, 18]}, "c": {"300 K": [0.011, 0.11, 1.2, 15], "600 K": [0.013, 0.13, 1.4, 16], "900 K": [0.014, 0.14, 1.5, 15]}}, "fermi_level_below_the_valence_band_top_eV": {"300 K": [-0.09, -0.03, 0.04, 0.18], "600 K": [-0.26, -0.14, -0.02, 0.15], "900 K": [-0.46, -0.28, -0.1, 0.11]}, "conductivity_mass_in_electron_masses": {"300 K": [1.1, 1.1, 1.2, 1.4], "600 K": [1.3, 1.3, 1.3, 1.5], "900 K": [1.5, 1.5, 1.5, 1.7]}, "seebeck_mass_in_electron_masses": {"300 K": [1.6, 1.6, 1.8, 2.7], "600 K": [2.2, 2.2, 2.3, 2.8], "900 K": [2.5, 2.5, 2.5, 2.7]}, "highest_power_factor_over_relaxation_time_1e10_W_per_m_K2_s": {"300 K": 13, "600 K": 37, "900 K": 55}, "doping_at_that_power_factor_per_cm3": {"300 K": 1e+21, "600 K": 1e+21, "900 K": 1e+21}, "seebeck_coefficient_at_that_power_factor_microvolt_per_K": {"300 K": 79, "600 K": 140, "900 K": 181}, "with_a_coefficient_of_at_least_100_microvolt_per_K": {"highest_power_factor_over_relaxation_time_1e10_W_per_m_K2_s": {"300 K": 11}, "doping_at_that_power_factor_per_cm3": {"300 K": 5e+20}, "seebeck_coefficient_at_that_power_factor_microvolt_per_K": {"300 K": 100}}, "gap_of_these_bands_eV": 3.03}, "structure": {"cell": {"a": 9.22, "c": 5.959}, "sites": [["Sr", "2a", 0, 0, 0], ["Sr", "8c", 0.0906, 0.2784, 0.4559], ["O", "2a", 0, 0, 0.415], ["S", "8c", 0.0955, 0.2992, 0.9536]], "relaxed_in": "r²SCAN+rVV10", "starting_structure": "a calculated one from the Alexandria database"}, "ground_state": {"method": "r²SCAN+rVV10", "program": "dft", "energy_above_hull_meV_per_atom": 81, "magnetic_order": "none"}, "notes_on_the_results": {"notes": ["The bands have a gap of 3.03 eV, against a gap of 3.06 eV without spin–orbit coupling.", "Within 0.3 eV of their top, the valence bands have maxima at Γ (one valley), at Γ (one valley, 0.04 eV lower) and at Γ (one valley, 0.15 eV lower).", "The highest power factor is sought among the dopings of 10¹⁷ to 10²¹ per cm³ that give the coefficient the carriers' own sign, and leave the Fermi level within 0.5 eV of the gap. At 300, 600 and 900 K it is still rising at one of those limits. At 300 K its coefficient is under 100 μV/K in size, so the carriers' own conduction of heat would leave a poor thermoelectric."]}, "run_times": {"this_property": ["r²SCAN single point, 2 runs (10 atoms): 9 s (45 k-points) and 12 s (160 k-points) on 4 vCPUs (AMD EPYC).", "r²SCAN single point with band energies, 3 runs (10 atoms, 45 k-points): from 9 s (bands at 13 k-points) to 15 s (bands at 42 k-points) on 4 vCPUs (AMD EPYC), summing to 37 s.", "r²SCAN+SOC single point with band energies, 3 runs (10 atoms, 45 k-points): from 7 s (bands at 28 k-points) to 74 s (bands at 140 k-points) on 16 vCPUs, summing to 2.5 min.", "BoltzTraP2, band interpolation and Boltzmann transport (10 atoms, 32 bands, 255 irreducible k-points): 5 s on 4 vCPUs (AMD EPYC).", "BoltzTraP2, band interpolation and search for valleys (10 atoms, 32 bands, 255 irreducible k-points): 2 s on 4 vCPUs (AMD EPYC).", "Together these used 44 vCPU-minutes."]}}